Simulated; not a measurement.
{"formula": "SrN2", "space_group": "I4/mmm", "property": "orbital make-up of the electronic states", "method": {"name": "r²SCAN, with Löwdin's projections of the states", "program": "our DFT code", "known_error": "In our tests on 61 crystals, our DFT code and VASP agreed within 0.05 eV on a centre and 1 point on a share nine times in ten, but another choice of orbitals often changes a share by 10 to 60% of itself, and typically moves a centre by 0.1 eV, or by 0.3 for an early metal's d and 0.7 for a metal's p."}, "notes": ["Our DFT code projects the states on free atoms' orbitals, made orthogonal by Löwdin's method, and our own script averages over energy, so counts and shares are approximate.", "A shell's centre is the mean energy of the middle 80% of its filled states, over all its element's atoms, and its marks are the means around their 10% and 90% points. Its count includes its share of the bonds, so a formally empty shell has one too.", "What a shell has below the lowest energy that is counted, as in the 2s bands of N, O and F, is left out, so its count can be short.", "Energies are from the Fermi level, and states are counted down to −12 eV. A shell may have gaps between its marks, so its centre is a mean and needn't be a level. Weight in a distant band can pull a mark far out, and the centre too.", "Densities of states are of both spins, and are converged to about 5%, except beside narrow peaks and in dips. Those at the Fermi level are averaged over about 0.1 eV, so beside a steep edge they take in its tail.", "The rest of the states lies in shells that aren't named, such as most elements' outer s, or in no orbital, as between the atoms. Most metals' empty p shells aren't projected on, so their neighbours' counts and shares take in part of that weight.", "The empty d shell of Sr is projected on for the shares, and not for the counts.", "The d shell of Sr is wide enough to take in part of the neighbours' states, so its weight at the Fermi level can be too high.", "The remaining notes are on the crystal's structure and ground state.", "The measured crystal that matches it was made under high pressure, and may be only metastable at normal pressure.", "r²SCAN makes azides too stable beside N₂. So an azide can seem stable though the real one would release energy by giving off N₂."], "caution": "The crystal's structure or ground state is in some doubt; see the notes after the results.", "values": {"filled_shells": {"N 2p": {"electrons_per_atom": 3.8, "centre_eV": -5.66, "lower_mark_eV": -8.6, "upper_mark_eV": -0.8}}, "states_at_the_fermi_level_per_eV_per_atom": 0.038, "mean_states_per_eV_per_atom_in_ranges_from_the_fermi_level": {"−1.5 to 0 eV": 0.37, "−0.3 to 0 eV": 0.2, "0 to 0.3 eV": 0.038, "0 to 1.5 eV": 0.33}, "shares_at_the_fermi_level_percent": {"N 2p": 84, "Sr 4d": 13, "the rest": 2}, "states_at_the_fermi_level_per_eV_per_atom_of_its_element": {"Sr 4d": 0.015, "N 2p": 0.048}}, "structure": {"cell": {"a": 3.832, "c": 6.302}, "sites": [["Sr", "2a", 0, 0, 0], ["N", "4e", 0, 0, 0.4001]], "relaxed_in": "r²SCAN", "starting_structure": "a measured one from the Crystallography Open Database"}, "ground_state": {"method": "r²SCAN", "program": "our DFT code", "energy_above_hull_meV_per_atom": 0, "magnetic_order": "antiferromagnetic"}, "notes_on_the_results": {"notes": ["Within 1.5 eV of the Fermi level the density of states, per eV and atom and averaged over about 0.1 eV, is highest (0.81) at the upper end of that range. Within 1.5 eV of the Fermi level it is lowest (0.023) at +0.05 eV.", "The remaining notes are on the crystal's structure and ground state.", "Only some starts reach its moments, and DFT often gives such a metal moments that the real one lacks, so this one's may not be real.", "The ground state's bands, in r²SCAN, touch or overlap only slightly, and that functional can close a real gap."]}, "run_times": {"this_property": ["Our DFT code, r²SCAN single point with density of states, 2 runs (6 atoms, 486 k-points, 3,179-point k-mesh for the density of states, spin-polarised): 4 to 11 s each on 16 vCPUs (AMD EPYC).", "Of these, the runs added for the analysis of the shells used 64 vCPU-seconds.", "Of these, the runs added for the analysis of the Fermi level used 2.9 vCPU-minutes."]}}